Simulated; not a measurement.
{"formula": "Sr3CoTaO7", "space_group": "Aea2", "property": "Bader charges", "method": {"name": "r²SCAN+U (U = 2.3 eV on Co), with Bader's analysis of the density", "program": "our DFT code", "known_error": "In our tests on over 100 crystals, our DFT code's and VASP's mean charges of an element differed by 0.01 e in the median, and by about 0.3 e at most, in perchlorates, where our DFT code's match a calculation with all the electrons."}, "notes": ["Sites are numbered by element in the order of the structure's list, and are given only where an element's atoms differ by 0.05 e or more.", "A Bader charge is not an oxidation state: in a salt it's usually smaller, and in an alloy it also counts how the atoms share the space.", "Our own script averages the atoms' charges, and gives any maximum of the density on a bond between two like atoms of a non-metal or metalloid to those atoms.", "The values leave out spin–orbit coupling.", "The remaining notes are on the crystal's structure and ground state.", "In our tests on oxides, the gap in r²SCAN with a U missed measured ones by 0.5 eV on average, and was about as often too wide as too narrow.", "r²SCAN+U can choose the wrong magnetic order, or give one to a crystal that really has none.", "With a U, an order of the d orbitals can distort a crystal far more than it really does."], "caution": "The crystal's structure or ground state is in some doubt; see the notes after the results.", "structure": {"cell": {"a": 5.489, "b": 5.49, "c": 21.509}, "sites": [["Sr", "4a", 0, 0, 0], ["Sr", "4a", 0, 0, 0.1639], ["Sr", "4a", 0, 0, 0.3747], ["Co", "4a", 0, 0, 0.5764], ["Ta", "4a", 0, 0, 0.7765], ["O", "4a", 0, 0, 0.4832], ["O", "4a", 0, 0, 0.6883], ["O", "4a", 0, 0, 0.8723], ["O", "8b", 0.1976, 0.1975, 0.2796], ["O", "8b", 0.2398, 0.2621, 0.0848]], "relaxed_in": "r²SCAN+U (U = 2.3 eV on Co)", "starting_structure": "a calculated one from the Materials Project"}, "values": {"mean_charges_e": {"Sr": 1.61, "Co": 1.67, "Ta": 2.99, "O": -1.35}, "charges_of_unlike_sites_e": {"O1": -1.42, "O2": -1.32, "O3": -1.44, "O4": -1.34, "O5": -1.31}, "mean_basin_volumes_Å3": {"Sr": 16.5, "Co": 7.7, "Ta": 8.8, "O": 13.7}}, "ground_state": {"method": "r²SCAN+U", "program": "our DFT code", "energy_above_hull_meV_per_atom": 26, "magnetic_order": "antiferromagnetic", "kind_of_order_is_decided_in_this_method": false}, "notes_on_the_results": {"notes": ["The remaining notes are on the crystal's structure and ground state.", "The crystal's relaxation began in space group P1 with 48 atoms in the primitive cell, and ended within 0.03 Å of the higher symmetry of space group Aea2.", "Against the structure on which the magnetic orders were first compared, the lowest one's relaxation strains the crystal by up to 1.3% and shifts atoms by up to 0.43 Å."]}, "run_times": {"this_property": ["Our DFT code, r²SCAN+U single point with Bader charges (96 atoms, 36 k-points, spin-polarised): 12 min on 32 vCPUs (Intel Xeon)."]}}